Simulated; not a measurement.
{"formula": "LaAu8Al2", "space_group": "P-1", "property": "Mössbauer parameters", "of": {"nucleus": "197Au"}, "method": {"name": "r²SCAN", "program": "dft", "known_error": "Those of linear gold(I) were 11 to 38% too small, and those of square-planar gold(III) up to 1.9 mm/s off, most of all where the measured one is near zero."}, "notes": ["Spin–orbit coupling is left out, which can move the gradients at and beside Au. In our tests it moved some heavy elements' by next to nothing, and Bi's in Bi₂Se₃ by over half.", "Where the asymmetry is near 1, the signs and Vzz's axis say little.", "The line was fitted to shifts from −1.47 to +2.45 mm/s, so one outside that range may be further off."], "caution": "Some of these results are doubtful; see the notes after them.", "structure": {"cell": {"a": 5.466, "b": 5.564, "c": 8.32, "alpha": 93.84, "beta": 107.94, "gamma": 117.54}, "sites": [["La", "1a", 0, 0, 0], ["Au", "2i", 0.2014, 0.0928, 0.4082], ["Au", "2i", 0.2093, 0.5847, 0.3118], ["Au", "2i", 0.3394, 0.6464, 0.003], ["Au", "2i", 0.3491, 0.8671, 0.7055], ["Al", "2i", 0.3042, 0.3893, 0.7094]], "relaxed_in": "r²SCAN", "starting_structure": "a guess, made by putting other elements into another crystal's structure, and relaxing or resizing it with learned potentials"}, "values": {"sites": {"Au1": {"isomer_shift_mm_per_s": null, "quadrupole_splitting_mm_per_s": 0.96, "Vzz_1e21_V_per_m2": 8.21, "asymmetry": 0.82, "Vzz_axis": "at 60° to its shortest bond (to Al)"}, "Au2": {"isomer_shift_mm_per_s": null, "quadrupole_splitting_mm_per_s": 0.88, "Vzz_1e21_V_per_m2": 7.16, "asymmetry": 0.99}, "Au3": {"isomer_shift_mm_per_s": null, "quadrupole_splitting_mm_per_s": 1.57, "Vzz_1e21_V_per_m2": 14.1, "asymmetry": 0.58, "Vzz_axis": "at 78° to its shortest bond (to Al)"}, "Au4": {"isomer_shift_mm_per_s": null, "quadrupole_splitting_mm_per_s": -1.07, "Vzz_1e21_V_per_m2": -9.22, "asymmetry": 0.76, "Vzz_axis": "at 65° to its shortest bond (to Al)"}}}, "ground_state": {"method": "r²SCAN", "program": "dft", "energy_above_hull_meV_per_atom": 0, "magnetic_order": "none"}, "notes_on_the_results": {"notes": ["The parameters are for atoms at rest. Velocities are for the γ ray of 77.3 keV. The splitting has the sign of eQVzz, for the ground level's tabulated quadrupole moment Q of +547 mb (Stone, IAEA, INDC(NDS)-0833, 2021). A site's number counts its element's sites in the structure's order.", "At Au1 the isomer shift comes out as +2.39 mm/s.", "At Au1, a coarser mesh of k-points changes the quadrupole splitting by 0.05 mm/s.", "At Au2 the isomer shift comes out as +1.15 mm/s.", "At Au2, a coarser mesh of k-points changes the quadrupole splitting by 0.04 mm/s.", "At Au2 the asymmetry is so near 1 that the quadrupole splitting and Vzz have no sign.", "At Au3 the isomer shift comes out as +3.15 mm/s.", "At Au4 the isomer shift comes out as +1.64 mm/s.", "By Löwdin's projections in the DFT code, Au1's d orbitals hold 9.66 electrons, and dxy + dx²−y² − (dxz + dyz)/2 − dz² is +0.04, with z along the axis of Vzz; Au3's d orbitals hold 9.64 electrons, and dxy + dx²−y² − (dxz + dyz)/2 − dz² is −0.03, with z along the axis of Vzz; Au4's d orbitals hold 9.69 electrons, and dxy + dx²−y² − (dxz + dyz)/2 − dz² is 0.00, with z along the axis of Vzz. These counts move charge from anions to cations, so they compare only between sites with like neighbours, and to about 0.03 electron. A positive imbalance makes Vzz more positive, but uneven p orbitals, which aren't counted, often outweigh it.", "The isomer shift is against a source in Pt, from the density at the nucleus by a straight line that is fitted to the measured shifts of 12 sites. It misses those by nearly a fifth of their range, so the shift isn't given as a value.", "The remaining notes are on the crystal's structure and ground state.", "The crystal's relaxation moved far from the starting structure."]}, "run_times": {"this_property": ["r²SCAN single point with electric field gradients (11 atoms, 924 k-points): 87 s on 16 vCPUs (Intel Xeon).", "r²SCAN single point with electric field gradients on a coarser k-mesh as a check (11 atoms, 450 k-points): 73 s on 4 vCPUs (Intel Xeon).", "r²SCAN single point (11 atoms, 450 k-points): 37 s on 16 vCPUs (AMD EPYC).", "Together these used 38 vCPU-minutes."]}}